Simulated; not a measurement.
{"formula": "Cu3Cr(PO4)4", "space_group": "Pm", "property": "a calculation that gave no result", "of": {"calculation": "a switching path"}, "method": {"name": "a switching path, for the crystal as relaxed in r²SCAN", "program": "The DFT code for the ground state"}, "notes": ["The remaining notes are on the crystal's structure and ground state.", "r²SCAN can choose the wrong magnetic order, or give one to a crystal that really has none."], "caution": "The crystal's structure or ground state is in some doubt; see the notes after the results.", "structure": {"cell": {"a": 4.911, "b": 5.9, "c": 9.861, "beta": 92.62}, "sites": [["Cu", "1a", 0, 0, 0], ["Cu", "1a", 0.2608, 0, 0.4917], ["Cu", "1b", 0.5086, 0.5, 0.8848], ["Cr", "1b", 0.852, 0.5, 0.4051], ["P", "1a", 0.4398, 0, 0.8038], ["P", "1a", 0.8268, 0, 0.2891], ["P", "1b", 0.3101, 0.5, 0.5838], ["P", "1b", 0.9683, 0.5, 0.0862], ["O", "1a", 0.1344, 0, 0.3129], ["O", "1a", 0.1339, 0, 0.8295], ["O", "1a", 0.4707, 0, 0.6509], ["O", "1a", 0.7575, 0, 0.1369], ["O", "1b", 0.0316, 0.5, 0.24], ["O", "1b", 0.2692, 0.5, 0.7357], ["O", "1b", 0.6079, 0.5, 0.5548], ["O", "1b", 0.6574, 0.5, 0.0601], ["O", "2c", 0.107, 0.2981, 0.0188], ["O", "2c", 0.1347, 0.309, 0.5105], ["O", "2c", 0.5952, 0.2, 0.8717], ["O", "2c", 0.6976, 0.2129, 0.358]], "relaxed_in": "r²SCAN", "starting_structure": "a calculated one from the Alexandria database"}, "ground_state": {"method": "r²SCAN", "program": "dft", "energy_above_hull_meV_per_atom": 92, "magnetic_order": "ferromagnetic", "kind_of_order_is_decided_in_this_method": false}, "notes_on_the_results": {"notes": ["The polarisation would be the change from a reference, a non-polar structure halfway to the reversed crystal, and each one that DFT was given couldn't be relaxed, or changed too far as it relaxed. The search found only far references, which take a large shear, or a shift of over 1.2 Å for some atom or 0.56 Å as a root mean square. A real crystal may well not switch by so long a route. Of four far references that were found, DFT was given only the nearest two. In r²SCAN the crystal's own gap is only 0.08 eV, under our limit of 0.15 eV, below which a Berry phase may not be converged.", "The remaining notes are on the crystal's structure and ground state.", "The magnetic order is undecided, since the lowest states are too close to rank with confidence.", "Without a U, the gap in r²SCAN of a compound with moments on an open d shell can be several times too narrow."]}, "run_times": {"this_calculation": ["The learned potential PET-OMat, screening of polarisation-switching paths (24 atoms, 4 paths): 53 s on 4 vCPUs (AMD EPYC).", "r²SCAN relaxation, 4 runs (24 atoms, spin-polarised): from 53 s (144 k-points, 5 steps) to 10 min (128 k-points, 30 steps) on 16 vCPUs, summing to 15 min.", "r²SCAN single point, 2 runs (24 atoms, spin-polarised): 21 s (140 k-points) and 91 s (288 k-points) on 16 vCPUs.", "Together these used 4.7 vCPU-hours."]}}